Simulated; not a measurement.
{"fragment": "CHCNC", "formula": "C3HN", "face": "IrAl(110)", "about": "Part of a network of reactions for the thermal atomic layer deposition of IrAl on itself. The slab was cut from the crystal at rev-vdW-DF2's lattice (a = 3.006 Å), and is 6.5 Å thick, with its lowest 50% of atoms held and Al and Ir outermost. In rev-vdW-DF2 it had the lowest surface energy, by only 1 to 3%, of 8 endings of 5 low-index faces that aren't polar, each in its smallest cell, at chemical potentials midway between those of the film's equilibria with its two neighbouring solids. In rev-vdW-DF2's tests of this slab with Cl, CO and an adatom, a finer k-mesh than the energies' moved an energy of adsorption by up to 0.04 eV (2.2%), a wider cell (where the site was the same) by 0.02 eV (1.0%), and more held layers by 0.08 eV (4.1%), where the percentages are of those energies' mean size.", "method": "Plane-wave PAW DFT. rev-vdW-DF2 made the structures and vibrations, from starts that learned potentials proposed, and r²SCAN+rVV10, optB88-vdW and RPBE are single points on those structures. optB88-vdW is close kin to rev-vdW-DF2, so their agreement shows little, and RPBE has no dispersion, so it binds large fragments too weakly. A star marks what is adsorbed. Each fragment is alone in its cell on a clean face, where a film that grows is crowded and rough. Energies are electronic, with no zero-point energy unless they say so. The slab is Al32Ir32, with its lowest 32 atoms held, in a cell of 1.02 nm² by 22.5 Å, with a dipole correction. Its k-mesh is 2×2 shifted for structures and 3×3 for energies, which are extrapolated from a Gaussian smearing of 0.2 eV. Each energy had a search for lower electronic states. rev-vdW-DF2's also tested for a magnet, and the other methods have spin only where it found one. Free molecules and solids were relaxed in rev-vdW-DF2 too, in cells and meshes of their own, and each method has one cutoff for them and the slab. Atoms count as bonded within 1.22 times the sum of their covalent radii plus 0.1 Å, and hollows of different stacking aren't told apart. Wavenumbers are with the slab held still, so by the reduced mass the stretch of a bond to one of its atoms is too low, by up to about half where that atom is much the lighter.", "search": "The learned potential PET-MAD relaxed 112 starts, which were made by docking it at random sites. It then tried 64 changes to the lowest. Another learned potential relaxed 144 more starts. DFT relaxed 2 of the proposed structures.", "known_errors": ["Against 9 binding energies of H, O and small molecules on Ru, Rh and Ir, derived from measurements, the mean absolute error was 0.33 eV (29% of the mean size) in rev-vdW-DF2, 0.49 (43%) in r²SCAN+rVV10, 0.33 (29%) in optB88-vdW and 0.29 (25%) in RPBE. In rev-vdW-DF2, all of them were too strong. RPBE's error is mostly that of NH₃ and two alkanes, which it binds too weakly or not at all. In rev-vdW-DF2, 7 differences between them of over 0.2 eV (0.61 on average) were 25% off, and 100% had the right sign. So rev-vdW-DF2 missed our pass mark (0.2 eV and 25%, with differences under 50% off and 85% right in sign). Trends between faces are barely tested. No measured case had a halogen, a precursor or a large ligand, or was on Mo or a compound.", "A random 75 early fragments were searched again, about three times as hard and from another seed. In rev-vdW-DF2 that found a state over 0.1 eV lower (3% of a mean formation energy) in 6 of them, by at most 0.8 eV. The larger ones among them had had about 50 to 65 starts on PET-MAD, where later ones have 112."], "first_starts_that_became_something_else_on_PET-MAD": {"CHCCN*": 1, "[CH]1[C]2[N][C]12*": 1}, "formation_energy_eV": {"reaction": "3 CH4(g) + NH3(g) → CHCNC* + 7 H2(g)", "rev-vdW-DF2": 5.38, "r²SCAN+rVV10": 5.85, "optB88-vdW": 5.44, "RPBE": 6.56, "range": "1.18 eV, 20% of their mean size (0.47 eV without RPBE)", "signs": "agree"}, "in_rev-vdW-DF2": {"bonded": "C to 1 Al and 1 Ir (×3)", "bonds_to_the_slab_Å": {"C1–Ir(s)": [1.9], "C1–Al(s)": [2.54], "C3–Ir(s)": [2.09], "C3–Al(s)": [2.18], "C4–Ir(s)": [2.12], "C4–Al(s)": [2.21]}, "own_bonds_Å": {"C1–N2": 1.23, "N2–C3": 1.48, "C3–C4": 1.38, "C4–H5": 1.1}, "bader_charge_e": -1.16, "bader_charges_e": {"C1": 0.48, "N2": -1.19, "C3": -0.12, "C4": -0.39, "H5": 0.06}, "work_function_eV": {"clean": 5.22, "with_it": 5.16}, "d_band_centre_of_the_bonded_atoms_when_clean_eV": -1.69, "largest_move_of_a_slab_atom_Å": 0.27, "wavenumbers_cm-1": "166 266 291 383 417 449 501 524 628 763 789 1102 1332 1676 3003", "poses_and_their_eV_above_it_on_the_structures_mesh": [["C to 1 Al and 1 Ir (×3)", 0.0], ["C to 1 Ir; C to 2 Al and 1 Ir (×2)", 0.17]], "structure_Å": "C1 0.00 0.00 1.51; N2 -0.77 0.71 2.16; C3 -1.25 1.90 1.43; C4 -0.55 3.09 1.52; H5 0.14 3.28 2.35; Al(s) -1.83 -0.63 -0.14; Ir(s) 0.87 -0.62 -0.07; Al(s) 0.17 1.95 -0.22; Ir(s) -2.59 1.92 -0.17; Ir(s) -0.96 4.35 -0.13"}, "run_times": ["a search for a fragment's poses with the learned potential PET-MAD (69 atoms): 215 s on 16 vCPUs (AMD EPYC).", "relaxations with a learned potential, and not DFT (69 atoms): 23 s on one shared H100.", "rev-vdW-DF2 relaxation of a slab, 3 runs (64 to 69 atoms): 18 to 164 s each on 16 vCPUs (AMD EPYC, Intel Xeon).", "rev-vdW-DF2 single point on a slab, with a search for lower electronic states, 3 runs (64 to 69 atoms): 18 to 1,025 s each on 16 vCPUs (AMD EPYC, Intel Xeon).", "r²SCAN+rVV10 single point on a slab, with a search for lower electronic states, 2 runs (64 to 69 atoms): 67 to 85 s each on 16 vCPUs (AMD EPYC).", "optB88-vdW single point on a slab, with a search for lower electronic states, 2 runs (64 to 69 atoms): 24 to 101 s each on 16 vCPUs (AMD EPYC, Intel Xeon).", "RPBE single point on a slab, with a search for lower electronic states, 2 runs (64 to 69 atoms): 18 to 44 s each on 16 vCPUs (AMD EPYC, Intel Xeon).", "rev-vdW-DF2 force constants of an adsorbate by finite differences in the DFT code (69 atoms): 485 s on 16 vCPUs (Intel Xeon)."]}